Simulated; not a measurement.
{"formula": "Li4HfS4", "space_group": "C2/m", "property": "band gap", "method": {"name": "HSE06, without phonons or spin–orbit coupling, but for the values that name the coupling", "program": "dft", "known_error": "In our tests on 150 semiconductors to which it gave 1 to 4 eV, HSE06 missed the measured gap by 0.3 eV on average, and was up to about 1 eV too narrow in ionic ones."}, "notes": ["The change that spin–orbit coupling makes to the gap is from HSE06 made self-consistent with it.", "Coordinates of k are in the reciprocal axes of the conventional cell."], "values": {"band_gap_eV": 2.32, "gap_type": "direct", "valence_top_at": "zone-boundary point k = (1, 0, −0.5)", "conduction_bottom_at": "zone-boundary point k = (1, 0, −0.5)", "least_direct_gap_eV": 2.32, "band_gap_with_spin_orbit_eV": 2.32, "least_direct_gap_with_spin_orbit_eV": 2.32}, "structure": {"cell": {"a": 12.432, "b": 3.709, "c": 9.191, "beta": 125.97}, "sites": [["Li", "4i", 0.2073, 0, 0.8165], ["Li", "4i", 0.3495, 0, 0.6226], ["Hf", "2a", 0, 0, 0], ["S", "4i", 0.229, 0, 0.2976], ["S", "4i", 0.424, 0, 0.116]], "relaxed_in": "r²SCAN", "starting_structure": "a calculated one from the Alexandria database"}, "ground_state": {"method": "r²SCAN", "program": "dft", "energy_above_hull_meV_per_atom": 42, "band_gap_eV": 1.77, "band_gap_with_spin_orbit_eV": 1.77, "magnetic_order": "none"}, "run_times": {"this_property": ["HSE06 single point with band energies (9 atoms, 60 k-points, bands at 2 k-points): 14 s on 16 vCPUs (Intel Xeon).", "HSE06 single point (9 atoms, 24 k-points): 11 s on 16 vCPUs (Intel Xeon).", "HSE06+SOC single point (9 atoms, 24 k-points): 66 s on 16 vCPUs (Intel Xeon).", "Together these used 24 vCPU-minutes."]}}